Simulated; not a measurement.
{"formula": "Ba3Se2S", "space_group": "Immm", "property": "spin–orbit splittings at the band edges", "method": {"name": "r²SCAN with spin–orbit coupling", "program": "dft", "known_error": "In our tests on 11 semiconductors with no atom heavier than tellurium, r²SCAN's split-off energies were typically 5% under the measured ones (in Carrier and Wei, arXiv:cond-mat/0403409), while its gaps are usually too narrow, and its spin splittings have had only one test against measurement (Sakano et al., arXiv:1205.3005)."}, "notes": ["The bands, and so the gap, were made self-consistent with spin–orbit coupling, with no atom moved.", "The crystal has an inversion, which with time reversal keeps every level twofold, so no band's spins are split.", "Coordinates of k are in the reciprocal axes of the conventional cell.", "The remaining notes are on the crystal's structure and ground state.", "The gap in r²SCAN+rVV10 is typically 20 to 30% too narrow, by our tests."], "structure": {"cell": {"a": 4.618, "b": 6.543, "c": 13.868}, "sites": [["Ba", "2a", 0, 0, 0], ["Ba", "4i", 0, 0, 0.3387], ["Se", "4j", 0.5, 0, 0.1677], ["S", "2d", 0.5, 0, 0.5]], "relaxed_in": "r²SCAN+rVV10", "starting_structure": "a calculated one from the Alexandria database"}, "values": {"r²SCAN_gap_without_the_coupling_eV": 2.39, "r²SCAN_gap_with_the_coupling_eV": 2.28, "valence_top_at": "Γ", "conduction_bottom_at": "zone-boundary point k = (0.5, 0, 0.5)", "valence_split_off_energy_eV": 0.34, "valence_spin_splitting_meV": 0, "valence_spin_splitting_coefficient_α_eV_Å": 0, "conduction_spin_splitting_meV": 0, "conduction_spin_splitting_coefficient_α_eV_Å": 0}, "ground_state": {"method": "r²SCAN+rVV10", "program": "dft", "energy_above_hull_meV_per_atom": 6, "magnetic_order": "none"}, "notes_on_the_results": {"notes": ["Without the coupling, the valence edge at Γ has three levels within 31 meV. With it, the second pair of levels there lies 22 meV lower than the first, and the third 352 meV lower. That fits one threefold level which the crystal field has split, with a split-off energy of 340 meV, though the levels' orbitals weren't examined.", "Without the coupling, the conduction edge isn't a threefold level that lies clear of the other bands, so it gets no split-off energy."]}, "run_times": {"this_property": ["r²SCAN single point, 2 runs (6 atoms): 7 s (48 k-points) and 9 s (200 k-points) on 4 vCPUs (AMD EPYC).", "r²SCAN single point with band energies, 3 runs (6 atoms, 48 k-points): from 8 s (bands at 21 k-points) to 12 s (bands at 78 k-points) on 4 vCPUs (AMD EPYC), summing to 29 s.", "r²SCAN+SOC single point with band energies (6 atoms, 48 k-points, with a search for the band edges over many further k-points): 8 s on 16 vCPUs (AMD EPYC).", "Together these used 5.1 vCPU-minutes."]}}